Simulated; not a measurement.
{"formula": "YPtIn5", "space_group": "P4/mmm", "property": "optical response and colour of a metal", "method": {"name": "r²SCAN", "program": "dft", "known_error": "In our tests on 21 metals, its reflectance near 633 nm missed the measured one by 4 percentage points in the median, but by 19 to 28 in copper, TiN and AuAl₂, and in an earlier test by 38 in VN."}, "notes": ["The spectrum is that of independent particles, without local fields or spin–orbit coupling. The free electrons' damping isn't calculated, but taken as 0.1 eV. The transitions between bands are smeared by 0.1 eV, and their lifetimes, which would smooth peaks and dips, are left out.", "A reflectance is a flat surface's at normal incidence, and the colour is that of its mirror reflection in daylight. They and ε are means over polarisations. The film is free-standing and has that mean ε, and the sunlight is AM1.5G. The sphere is far smaller than the wavelength, and a value for a range is a mean over photon energy. The dip is the lowest clear local minimum from 390 to 750 nm, and its place is only rough.", "The lowest plasmon is taken as the first energy at which ε₁ rises through zero with an ε₂ under 2, or under 5 if that zero is sharp. The strongest peak of energy loss can lie far higher. Over 8 eV ε₁ often grazes zero, so the plasmon can be many eV wide, and another zero could have counted. Its energy hasn't been tested against measurement."], "values": {"unscreened_plasma_energy_of_free_electrons_eV": 5.57, "least_unscreened_plasma_energy_over_polarisations_eV": 4.22, "polarisation_of_plasmon_and_onset": "across c", "lowest_plasmon_eV": 12.1, "interband_onset_eV": null, "reflectance_percent": {"450 nm": 58, "550 nm": 63, "633 nm": 61, "650 nm": 60}, "permittivity_at_633_nm": {"ε1": -3.3, "ε2": 29}, "dip_in_reflectance": {"wavelength_nm": 440, "reflectance_percent": 58}, "interband_ε2": {"0.5 eV": 43, "0.75 eV": 36, "1 eV": 29, "1.25 eV": 27, "1.5 eV": 25, "2 eV": 28, "3 eV": 16, "5 eV": 5.7}, "plasmonic_quality_−ε1/ε2_at_633_nm": 0.11, "colour_CIELAB": {"L*": 83, "a*": -3, "b*": 3, "C*": 4}, "sunlight_absorbed_by_an_opaque_piece_percent": 35, "daylight_through_a_10_nm_film_percent": 17, "width_of_hyperbolic_range_eV": 0.0, "absorption_of_a_small_sphere_in_water_um2_per_um3": {"400 to 700 nm": 13, "700 to 1350 nm": 5.1}, "mean_interband_ε2_from_800_to_2500_nm": 31}, "structure": {"cell": {"a": 4.685, "c": 7.443}, "sites": [["Y", "1a", 0, 0, 0], ["Pt", "1b", 0, 0, 0.5], ["In", "1c", 0.5, 0.5, 0], ["In", "4i", 0, 0.5, 0.2967]], "relaxed_in": "r²SCAN", "starting_structure": "a calculated one from the Open Quantum Materials Database"}, "ground_state": {"method": "r²SCAN", "program": "dft", "energy_above_hull_meV_per_atom": 25, "magnetic_order": "none"}, "notes_on_the_results": {"notes": ["The free electrons' plasma energy is 5.57 eV (6.1 across c and 4.2 along c). The plasmon is given for light polarised across c, where the crystal conducts best. With the transitions between bands, the lowest plasmon lies at 12.10 eV, where that polarisation's ε₁ rises through zero and ε₂, with the free electrons' part, is 0.47.", "For light polarised across c, the ε₂ of the transitions between bands is already over 1 at 0.3 eV, the lowest energy that is looked at, so no onset is given. A clear window, in which it stays under 1 just above the plasmon, is looked for only where the plasmon lies under 5 eV.", "At 633 nm, depending on the polarisation, it reflects 60% across c and 64% along c, a contrast of 3 points by the unrounded values.", "The absorption of a small sphere of it in water has no strong, clear peak between 0.5 and 5 eV, but rises to 84 μm² per μm³ by 5 eV. The sphere's plasmon needs ε₁ near −3.5 and a small ε₂.", "From 1.16 eV to 1.92 eV, ε₁ is negative for one polarisation and positive for another. But to count as hyperbolic it has to be larger in size than ε₂ in both, and no such range is 0.05 eV wide. Within that stretch it comes nearest at 1.68 eV, where ε is −3.2 + 23i across c and 4.4 + 31i along c."]}, "run_times": {"this_property": ["r²SCAN single point with independent-particle optics (7 atoms, 384 k-points, 57 empty bands): 9.8 min on 4 vCPUs (AMD EPYC)."]}}